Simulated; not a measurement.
{"material": "amorphous SiO₂/largely crystalline HfO₂ with an oxide layer of 50% Dy and 50% Lu", "family": "dipole layers between amorphous silica and largely crystalline hafnia", "design": {"dopant": "Lu", "codopant": "Dy", "share": 50}, "added_cations_1e14_per_cm2": {"Dy": 3.63, "Lu": 3.63}, "method": "Learned potentials made this structure. NEP89 quenched the two films, and PET-MAD relaxed them, and then, with every mass set to 25 u, melted the middle of the stack at 5000 K, held it at 3200 K for 4.5 ps, cooled it to 1400 K in 9 ps and then to 100 K, and relaxed it. r²SCAN in our DFT code at 500 eV (PAW, Γ point, dipole correction) then relaxed it for up to 12 steps, towards 0.12 eV/Å. Atoms tagged 0 stayed where the potentials put them, and those tagged 2 moved as one body. The undoped stacks' and crystalline oxides' values were calculated beforehand in our DFT code, with the same PAW files. A threshold shift is the vacuum step of a blank, which is the same stack with a layer of HfO₂, less this stack's. The learned potential is poor for open 4f shells, so it melted Y in place of Dy, and only the DFT relaxation tells the two apart. There Dy is trivalent, with its 4f electrons held in the core, so their levels are left out of the gap.", "check_against_measurements": "This method missed its check: for six elements, differences between mean shifts were 0.32 V off, where 0.25 was allowed and predicting no change gives 0.44. That supports a large change's direction, and not its size. The other quantities are unchecked. Measured with Dy alone, in other stacks: about −0.25 V from a 1 nm cap, of which an unknown share reached the interface (Van Elshocht et al., Journal of Vacuum Science and Technology B 27, 209, 2009). No measured shift was compared for Lu.", "limits": "There is no silicon channel, gate metal or fixed charge, and the layer was put at the interface by hand. The potentials have no explicit long-range electrostatics. PET-MAD's energies favour large dipoles more than r²SCAN's do, so it probably exaggerates differences between layers. The slab's free faces can set its gap. The melt's height is fixed by an assumed volume for each oxide, which the added thickness mostly repeats.", "note": "This is one small glass. Its step scatters from glass to glass by 0.6 to 1.2 V, depending on the layer, so only the mean of many is a prediction. A state's shares are as our DFT code divides it among the atoms, and another division would give other shares.", "caution": "Some of these results are doubtful; see the notes after them.", "zero_of_the_shifts": "The blank only adds HfO₂ to HfO₂, which should shift nothing, yet its vacuum step lies 0.26 ± 0.05 V from that of the stack with no layer, for an unknown cause. So the zero of these shifts is unsure by about that much, and those from the blank were mostly more negative than the measured ones.", "threshold_shift_of_all_cells_V": {"mean": -0.386, "standard_error": 0.072, "cells": 128, "mean_from_the_stack_with_no_layer": -0.121}, "r2SCAN": {"vacuum_step_hafnia_less_silica_eV": -1.668, "slab_gap_eV": 3.853, "highest_filled_state_shares": {"O": 0.94, "Si": 0.04, "Hf": 0.0, "Dy": 0.01, "Lu": 0.0}, "lowest_empty_state_shares": {"O": 0.38, "Si": 0.0, "Hf": 0.61, "Dy": 0.0, "Lu": 0.01}, "threshold_shift_V": -0.255, "largest_force_left_eV_per_angstrom": 0.147, "dopants": {"Dy": {"effective_coordination_number": 5.7, "oxygen_bond_angstrom": 2.265, "share_of_its_oxygens_on_Si": 0.67, "share_of_its_oxygens_on_Hf": 0.39}, "Lu": {"effective_coordination_number": 5.17, "oxygen_bond_angstrom": 2.245, "share_of_its_oxygens_on_Si": 0.18, "share_of_its_oxygens_on_Hf": 0.82}}, "Si_O_Si_bridges": 41, "oxygens_on_one_Si": 14, "O_O_bonds": 0}, "structure_from_the_learned_potentials": {"cell_angstrom": [10.5, 10.5, 29.0], "elements": "O O O O O Si O Si O O O O Si O Si O Si O Si O O O O Si O Si Si Si O Si O O O Si O Si Si O Si Si O O Si O O Si O Si O O O O O O O Si Si O O O O Si O O O O O O Si O O Si O O O O Hf O Hf Hf Hf Hf O O O O O O O Hf O O O O O O Hf O Hf Hf O O O O O O Hf O O O O Hf O Hf O O O Hf O Hf O O O O Hf O O O O O Hf Hf Hf O O Hf Hf O O Hf O Hf Hf Hf O O Dy O Dy O O O O O Dy Lu O O Dy O Lu Lu O Lu", "tags": "11101000101010011001111111101001000111111101001000110011101000000100001011211122222121222121112122121111212211212121222222112212221211111211211211111111111111111111", "positions_angstrom": [[4.991, 1.271, 10.485], [2.186, 7.985, 10.028], [6.158, 5.217, 11.551], [7.817, 4.798, 8.004], [8.858, 3.389, 11.762], [1.522, 1.25, 6.254], [5.402, 3.393, 7.748], [4.64, 0.647, 6.385], [4.545, 6.937, 10.673], [2.52, 8.545, 5.434], [4.149, 4.518, 9.828], [1.077, 5.396, 6.734], [4.667, 0.12, 9.411], [9.558, 6.74, 7.966], [8.636, 4.002, 6.848], [9.544, 0.95, 9.359], [1.172, 8.495, 11.238], [3.071, 0.876, 6.14], [10.462, 2.067, 8.607], [4.341, 8.992, 12.295], [1.883, 9.566, 12.267], [7.636, 6.672, 9.913], [6.18, 0.354, 12.801], [1.181, 7.528, 16.185], [0.2, 1.141, 11.855], [3.246, 9.924, 13.001], [5.224, 8.318, 11.165], [1.106, 8.886, 6.151], [8.178, 6.115, 12.75], [4.436, 5.568, 5.752], [0.708, 10.421, 5.691], [0.456, 3.014, 9.832], [4.964, 9.688, 5.751], [10.241, 6.297, 6.546], [1.336, 2.779, 5.648], [7.79, 0.349, 13.111], [4.537, 5.38, 11.152], [8.355, 0.123, 11.594], [5.164, 1.356, 12.079], [9.788, 0.284, 10.851], [0.788, 7.228, 12.102], [9.648, 5.181, 10.0], [2.011, 4.146, 6.28], [10.436, 9.31, 10.584], [1.316, 8.785, 7.778], [4.153, 4.334, 8.232], [3.672, 1.027, 12.759], [5.995, 3.208, 6.223], [0.04, 7.7, 5.768], [4.352, 5.691, 7.373], [0.659, 4.182, 12.152], [8.151, 9.646, 14.096], [7.597, 3.036, 6.117], [9.241, 5.176, 5.879], [3.104, 10.215, 9.325], [10.131, 3.934, 10.903], [7.277, 6.465, 11.478], [9.753, 3.099, 7.589], [6.597, 7.882, 11.94], [5.626, 4.54, 5.358], [3.855, 8.33, 7.673], [4.02, 8.399, 6.043], [4.667, 7.1, 5.307], [5.421, 1.825, 5.619], [1.115, 1.322, 7.799], [5.489, 9.298, 9.912], [2.792, 3.655, 7.634], [5.012, 0.698, 7.969], [2.661, 8.774, 8.695], [3.067, 4.83, 5.238], [5.471, 2.847, 12.541], [8.626, 5.834, 8.934], [2.765, 7.302, 16.136], [5.78, 5.729, 20.121], [2.257, 1.903, 23.76], [8.791, 8.344, 19.098], [3.935, 5.504, 19.3], [5.664, 0.374, 19.958], [7.506, 8.3, 23.333], [2.255, 5.714, 22.238], [0.506, 8.302, 23.336], [0.506, 3.05, 23.335], [7.506, 6.827, 21.945], [9.281, 0.427, 20.117], [0.505, 9.552, 21.751], [7.864, 5.648, 17.858], [0.507, 1.579, 21.946], [5.757, 7.156, 23.759], [0.507, 4.302, 21.753], [4.497, 7.891, 16.868], [9.254, 9.594, 23.707], [7.876, 5.315, 15.272], [1.961, 5.733, 20.045], [10.212, 0.924, 17.366], [9.255, 1.903, 23.759], [0.461, 4.752, 17.677], [4.007, 8.3, 23.336], [7.505, 1.578, 21.945], [4.126, 9.447, 19.613], [5.755, 5.714, 22.237], [0.468, 6.459, 15.173], [9.394, 5.968, 20.118], [5.04, 6.048, 17.568], [7.874, 0.087, 17.69], [2.256, 7.154, 23.762], [2.491, 0.11, 20.097], [5.755, 0.465, 22.235], [9.256, 7.154, 23.761], [8.802, 7.756, 16.209], [0.639, 9.409, 18.676], [4.004, 4.3, 21.754], [0.749, 0.87, 19.24], [7.505, 9.551, 21.749], [8.557, 2.177, 17.374], [4.004, 9.55, 21.752], [4.201, 9.866, 17.584], [2.253, 9.595, 23.71], [2.255, 0.465, 22.236], [0.506, 6.828, 21.946], [9.256, 0.466, 22.234], [5.756, 1.904, 23.76], [5.755, 4.346, 23.712], [3.296, 9.663, 14.579], [9.55, 3.383, 16.07], [7.506, 3.05, 23.336], [4.006, 1.578, 21.946], [9.177, 3.037, 18.978], [4.005, 6.827, 21.949], [7.504, 4.301, 21.752], [2.253, 4.345, 23.712], [7.472, 6.703, 19.488], [9.256, 5.715, 22.236], [7.511, 9.996, 19.578], [0.339, 7.219, 17.574], [1.382, 2.743, 19.557], [2.303, 0.221, 15.95], [0.204, 4.228, 19.586], [9.255, 4.344, 23.709], [3.56, 7.629, 18.984], [6.308, 4.815, 16.53], [5.756, 9.596, 23.709], [9.483, 5.703, 16.515], [9.617, 9.288, 17.301], [4.006, 3.05, 23.337], [6.581, 2.914, 17.239], [1.881, 3.976, 14.727], [1.617, 5.717, 13.268], [2.243, 1.279, 17.691], [10.386, 2.397, 13.438], [5.837, 7.639, 15.524], [6.219, 8.361, 19.294], [0.842, 9.126, 15.982], [3.86, 3.818, 18.306], [1.132, 1.394, 14.997], [3.819, 3.173, 14.063], [7.617, 7.674, 14.414], [3.791, 1.801, 15.788], [5.488, 4.272, 14.855], [7.287, 3.944, 13.239], [3.607, 5.072, 12.428], [1.254, 3.059, 16.544], [4.444, 1.897, 17.761], [8.204, 1.802, 13.789], [0.486, 7.61, 19.747]]}, "structure_after_r2SCAN": {"cell_angstrom": [10.5, 10.5, 29.0], "elements": "O O O O O Si O Si O O O O Si O Si O Si O Si O O O O Si O Si Si Si O Si O O O Si O Si Si O Si Si O O Si O O Si O Si O O O O O O O Si Si O O O O Si O O O O O O Si O O Si O O O O Hf O Hf Hf Hf Hf O O O O O O O Hf O O O O O O Hf O Hf Hf O O O O O O Hf O O O O Hf O Hf O O O Hf O Hf O O O O Hf O O O O O Hf Hf Hf O O Hf Hf O O Hf O Hf Hf Hf O O Dy O Dy O O O O O Dy Lu O O Dy O Lu Lu O Lu", "tags": "11101000101010011001111111101001000111111101001000110011101000000100001011211122222121222121112122121111212211212121222222112212221211111211211211111111111111111111", "positions_angstrom": [[5.2, 1.072, 10.518], [2.182, 7.963, 10.009], [6.191, 5.159, 11.458], [7.817, 4.798, 8.004], [8.902, 3.328, 11.779], [1.522, 1.25, 6.254], [5.402, 3.393, 7.748], [4.64, 0.647, 6.385], [4.585, 6.862, 10.557], [2.52, 8.545, 5.434], [4.144, 4.43, 9.821], [1.077, 5.396, 6.734], [4.742, 0.037, 9.383], [9.558, 6.74, 7.966], [8.636, 4.002, 6.848], [9.559, 1.005, 9.454], [1.151, 8.46, 11.207], [3.071, 0.876, 6.14], [10.462, 2.067, 8.607], [4.414, 8.944, 12.126], [1.918, 9.435, 12.299], [7.594, 6.708, 9.808], [6.293, 0.259, 12.96], [0.956, 7.503, 15.632], [0.332, 1.238, 11.91], [3.327, 9.798, 12.908], [5.285, 8.236, 11.01], [1.106, 8.886, 6.151], [8.247, 6.053, 12.578], [4.436, 5.568, 5.752], [0.708, 10.421, 5.691], [0.474, 3.06, 9.793], [4.964, 9.688, 5.751], [10.241, 6.297, 6.546], [1.336, 2.779, 5.648], [7.899, 0.362, 13.306], [4.571, 5.326, 11.088], [8.5, 0.18, 11.805], [5.302, 1.206, 12.11], [9.89, 0.375, 10.956], [0.691, 7.178, 11.988], [9.575, 5.171, 10.042], [2.011, 4.146, 6.28], [10.478, 9.392, 10.61], [1.316, 8.785, 7.778], [4.153, 4.334, 8.232], [3.768, 0.88, 12.701], [5.995, 3.208, 6.223], [0.04, 7.7, 5.768], [4.352, 5.691, 7.373], [0.699, 4.222, 12.11], [8.331, 9.681, 14.321], [7.597, 3.036, 6.117], [9.241, 5.176, 5.879], [3.16, 10.181, 9.367], [10.148, 3.926, 10.901], [7.305, 6.403, 11.358], [9.753, 3.099, 7.589], [6.632, 7.824, 11.846], [5.626, 4.54, 5.358], [3.855, 8.33, 7.673], [4.02, 8.399, 6.043], [4.667, 7.1, 5.307], [5.421, 1.825, 5.619], [1.115, 1.322, 7.799], [5.574, 9.171, 9.739], [2.792, 3.655, 7.634], [5.012, 0.698, 7.969], [2.661, 8.774, 8.695], [3.067, 4.83, 5.238], [5.542, 2.728, 12.48], [8.626, 5.834, 8.934], [2.498, 7.098, 15.324], [5.567, 5.754, 19.586], [2.095, 1.895, 23.252], [8.517, 8.411, 18.544], [3.719, 5.601, 18.753], [5.464, 0.482, 19.354], [7.345, 8.292, 22.825], [2.093, 5.706, 21.73], [0.345, 8.293, 22.828], [0.345, 3.042, 22.827], [7.345, 6.819, 21.437], [9.096, 0.457, 19.625], [0.344, 9.544, 21.243], [7.624, 5.687, 17.496], [0.345, 1.571, 21.438], [5.596, 7.147, 23.251], [0.345, 4.294, 21.245], [4.198, 7.971, 16.027], [9.093, 9.586, 23.199], [7.63, 5.326, 14.984], [1.841, 5.701, 19.599], [10.084, 0.978, 16.876], [9.094, 1.895, 23.251], [0.297, 4.77, 17.377], [3.845, 8.292, 22.828], [7.344, 1.57, 21.437], [3.969, 9.357, 19.108], [5.594, 5.706, 21.729], [0.097, 6.445, 14.712], [9.24, 6.011, 19.628], [4.698, 6.211, 17.014], [7.692, 0.137, 17.157], [2.094, 7.146, 23.254], [2.288, 0.034, 19.646], [5.594, 0.457, 21.727], [9.094, 7.145, 23.253], [8.614, 7.66, 15.934], [0.401, 9.402, 18.119], [3.842, 4.292, 21.246], [0.561, 0.781, 18.792], [7.344, 9.543, 21.242], [8.428, 2.17, 16.645], [3.843, 9.542, 21.244], [4.031, 9.761, 17.092], [2.092, 9.587, 23.202], [2.094, 0.457, 21.728], [0.345, 6.82, 21.438], [9.095, 0.457, 21.726], [5.594, 1.896, 23.252], [5.594, 4.338, 23.204], [3.42, 9.47, 14.494], [9.526, 3.543, 15.575], [7.344, 3.042, 22.828], [3.845, 1.57, 21.438], [8.835, 3.054, 18.333], [3.844, 6.819, 21.441], [7.342, 4.293, 21.244], [2.092, 4.337, 23.204], [7.31, 6.793, 19.077], [9.095, 5.706, 21.729], [7.335, 10.05, 19.043], [0.286, 7.163, 17.082], [1.058, 2.73, 18.958], [2.304, 0.233, 15.732], [-0.228, 4.129, 19.137], [9.094, 4.335, 23.201], [3.106, 7.656, 18.528], [6.062, 4.866, 16.236], [5.595, 9.588, 23.201], [9.328, 5.64, 16.171], [9.385, 9.335, 16.703], [3.845, 3.042, 22.829], [6.427, 2.938, 16.838], [1.935, 4.076, 14.64], [1.708, 5.774, 13.194], [2.238, 1.25, 17.414], [10.449, 2.604, 13.495], [5.703, 7.658, 14.937], [5.946, 8.42, 19.018], [0.738, 9.121, 15.493], [3.596, 3.85, 17.72], [1.351, 1.547, 14.759], [3.709, 3.053, 13.844], [7.604, 7.634, 14.101], [3.904, 1.665, 15.54], [5.301, 4.276, 14.581], [7.262, 3.934, 13.17], [3.64, 5.037, 12.344], [1.524, 3.191, 16.545], [4.534, 1.885, 17.506], [8.216, 1.807, 14.049], [0.533, 7.555, 19.174]]}, "notes_on_the_results": {"known_limit": "Where our DFT code holds a lanthanide's 4f shell in the core, it uses pslibrary's PAW files with an added f projector. That projector was set by agreement with VASP, so a repeat in VASP isn't wholly independent. "}, "run_times": ["melt and quench of 2 cells with the learned potential PET-MAD, 64 runs (164 atoms): 3,044 to 5,144 s each on 4 vCPUs (AMD EPYC).", "r²SCAN relaxation in our DFT code, 128 runs (164 atoms): 127 to 1,263 s each on 16 vCPUs (AMD EPYC, Intel Xeon).", "HSE06 single point in our DFT code, 4 runs (164 atoms): 567 to 900 s each on 16 vCPUs (AMD EPYC)."]}